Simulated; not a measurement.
{"formula": "Nb2RhZn", "space_group": "Pmmm", "property": "electric field gradients and quadrupole couplings", "method": {"name": "r²SCAN", "program": "dft", "known_error": "In our tests on 74 crystals, 83 quadrupole couplings of various elements lay typically 10% from the measured ones, and within 25% four times in five, though small ones can be far off."}, "notes": ["The gradients are for atoms at rest. Vzz is the tensor's principal value of largest size. A coupling is the size of eQVzz/h, for the isotope's tabulated quadrupole moment Q (Stone, IAEA, INDC(NDS)-0833, 2021)."], "caution": "Some of these results are doubtful; see the notes after them.", "values": {"sites": {"Nb": {"Vzz_1e21_V_per_m2": -3.43, "asymmetry": 0.67, "Vzz_axis": "along a (towards a neighbouring Nb)", "isotope": "93Nb", "quadrupole_coupling_size_MHz": 26.5, "highest_NQR_line_MHz": 4.25}, "Rh": {"Vzz_1e21_V_per_m2": -1.78, "asymmetry": 0.8}, "Zn": {"Vzz_1e21_V_per_m2": 3.7, "asymmetry": 0.59, "isotope": "67Zn", "quadrupole_coupling_size_MHz": 10.9, "highest_NQR_line_MHz": 3.09}}}, "structure": {"cell": {"a": 2.832, "b": 4.034, "c": 5.485}, "sites": [["Nb", "2q", 0, 0, 0.2449], ["Rh", "1f", 0.5, 0.5, 0], ["Zn", "1h", 0.5, 0.5, 0.5]], "relaxed_in": "r²SCAN", "starting_structure": "a calculated one from the Alexandria database"}, "ground_state": {"method": "r²SCAN", "program": "dft", "energy_above_hull_meV_per_atom": 67, "magnetic_order": "none"}, "notes_on_the_results": {"notes": ["By Löwdin's projections, Nb's d orbitals hold 4.51 electrons, and dxy + dx²−y² − (dxz + dyz)/2 − dz² is −0.07, with z along the axis of Vzz. These counts move charge from anions to cations, so they compare only between sites with like neighbours, and to about 0.03 electron. A positive imbalance makes Vzz more positive, but uneven p orbitals, which aren't counted, often outweigh it.", "At Rh and Zn, a coarser mesh of k-points may change the gradient by up to a quarter, or by 0.04 × 10²¹ V/m² where it is small.", "Where the asymmetry is near 1, Vzz's sign and axis say little."]}, "run_times": {"this_property": ["r²SCAN single point with electric field gradients, 2 runs (4 atoms): 13 s (6,270 k-points) and 29 s (15,680 k-points) on 16 vCPUs (AMD EPYC).", "r²SCAN single point (4 atoms, 3,264 k-points): 29 s on 4 vCPUs (AMD EPYC).", "Together these used 13 vCPU-minutes."]}}